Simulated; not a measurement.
{"material": "amorphous Fe₅₆B₃₅P₉", "nominal_atomic_percent": {"B": 35.0, "Fe": 56.0, "P": 9.0}, "how_its_cells_were_made": "The learned potential PET-OMat-S 1.0 cooled 4 melts of about 100 atoms (starting temperature 2200 to 2300 K) at 61 to 63 K/ps, with its pressure corrected to DFT's, to 45% of their starting temperature, and then to 300 K in a few ps. VASP, in r²SCAN at one k-point, with collinear spin from a ferromagnetic start, then relaxed each glass's atoms and volume at 0 K. So fast a quench leaves more disorder than a real glass has, and the composition may really crystallise or unmix.", "cell": "Number 3 of 4. One cell's values scatter about the glass's.", "atoms_in_the_cell": {"B": 35, "Fe": 56, "P": 9}, "structure": {"method": "A learned potential's quench, relaxed in r²SCAN by VASP.", "cubic_cell_side_angstrom": 9.859, "positions_angstrom": {"B": [[9.85, 7.46, 1.4], [3.58, 1.41, 4.15], [9.48, 8.86, 8.67], [3.39, 0.98, 2.46], [2.12, 0.03, 1.71], [6.99, 4.33, 1.59], [4.03, 7.83, 2.54], [5.89, 0.19, 1.25], [8.38, 3.41, 1.98], [7.91, 1.99, 3.46], [4.68, 5.23, 6.65], [7.8, 9.56, 8.82], [4.67, 1.5, 1.42], [0.7, 1.96, 4.87], [8.69, 4.66, 0.62], [6.61, 8.37, 3.86], [0.92, 1.02, 0.89], [7.45, 5.76, 7.61], [9.06, 1.99, 7.51], [8.51, 4.11, 5.49], [6.88, 7.15, 0.33], [3.95, 2.68, 5.25], [1.4, 5.57, 6.88], [6.95, 3.26, 5.74], [5.56, 4.44, 2.76], [7.38, 0.7, 0.41], [1.08, 7.88, 3.84], [5.99, 5.81, 1.52], [2.44, 5.4, 5.49], [5.13, 6.49, 5.58], [6.16, 3.47, 8.65], [9.42, 3.08, 8.79], [0.42, 1.29, 6.51], [8.75, 6.45, 0.29], [9.38, 1.11, 3.7]], "Fe": [[7.95, 3.8, 7.53], [5.86, 2.11, 4.47], [8.96, 1.45, 1.72], [5.13, 8.45, 5.41], [9.35, 0.94, 9.29], [5.59, 6.88, 7.66], [2.88, 1.83, 0.42], [2.75, 9.28, 3.78], [7.49, 9.84, 2.68], [6.69, 5.21, 5.89], [1.09, 5.77, 3.75], [6.88, 1.64, 7.31], [0.28, 9.28, 2.52], [6.48, 2.17, 1.98], [3.81, 5.57, 2.26], [7.99, 7.46, 8.41], [0.42, 3.13, 0.79], [3.4, 6.92, 4.31], [3.95, 2.97, 2.8], [8.37, 8.58, 0.73], [1.52, 7.32, 5.74], [2.2, 3.53, 4.55], [2.8, 4.25, 9.85], [4.75, 0.82, 6.17], [3.96, 9.28, 1.09], [7.3, 3.96, 3.72], [5.39, 1.54, 9.32], [7.34, 7.51, 5.72], [8.61, 9.83, 7.01], [5.12, 3.79, 0.71], [6.19, 6.32, 3.7], [2.86, 4.0, 7.03], [2.39, 1.33, 5.92], [0.77, 4.74, 8.65], [9.74, 3.48, 3.57], [0.63, 5.54, 1.23], [9.21, 5.8, 6.48], [8.57, 2.05, 5.44], [1.41, 2.12, 8.35], [8.44, 7.63, 3.09], [7.14, 0.12, 5.04], [7.66, 2.86, 9.85], [0.66, 7.06, 8.3], [4.43, 4.67, 4.71], [1.33, 8.98, 0.02], [5.26, 3.27, 6.83], [6.03, 8.9, 9.44], [5.13, 0.03, 3.31], [4.56, 6.66, 0.17], [1.48, 1.67, 2.92], [0.45, 9.6, 4.99], [5.95, 7.92, 1.95], [1.35, 9.4, 7.51], [2.05, 7.58, 1.99], [6.97, 5.29, 9.57], [0.52, 3.53, 6.41]], "P": [[3.59, 1.96, 7.92], [8.56, 5.72, 4.29], [3.87, 8.48, 8.86], [6.33, 9.17, 7.24], [2.26, 6.56, 9.78], [4.65, 4.84, 8.54], [1.94, 3.98, 2.31], [9.48, 7.95, 6.53], [3.07, 8.94, 6.04]]}}, "density": {"method": "The volume that VASP's r²SCAN gave after the learned potential's quench.", "known_error": "Against 31 measured amorphous metals it was 3% high on average, and its root-mean-square error in a change was 9%.", "g_per_cm3": 6.56}}